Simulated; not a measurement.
{"formula": "Cs2CaMnBr6", "space_group": "P-3m1", "property": "electric field gradients and quadrupole couplings", "method": {"name": "r²SCAN+U+rVV10 (U = 1.7 eV on Mn)", "program": "dft", "known_error": "In our tests on 74 crystals, none a known magnet or with a U, 83 quadrupole couplings lay typically 10% from the measured ones, but small ones can be far off, and in four salts with nearly degenerate d orbitals Fe's Mössbauer splittings were mostly 1.6 to 3 times too large."}, "notes": ["The gradients are for atoms at rest. Vzz is the tensor's principal value of largest size. A coupling is the size of eQVzz/h, for the isotope's tabulated quadrupole moment Q (Stone, IAEA, INDC(NDS)-0833, 2021).", "The gradients are those of the magnetic state, whose order, uneven filling of the orbitals or slight distortion can give a site a gradient or an asymmetry that the structure's symmetry forbids. Where it makes a site's atoms differ, the largest is given. An NQR line leaves out the hyperfine field of that order, which would split it.", "The remaining notes are on the crystal's structure and ground state.", "In our tests on five chlorides and bromides, the gap in r²SCAN with a U was up to 1.5 eV too narrow.", "r²SCAN+U+rVV10 can choose the wrong magnetic order, or give one to a crystal that really has none."], "structure": {"cell": {"a": 7.641, "c": 6.744}, "sites": [["Cs", "2d", "1/3", "2/3", 0.262], ["Ca", "1a", 0, 0, 0], ["Mn", "1b", 0, 0, 0.5], ["Br", "6i", 0.1665, 0.8335, 0.7337]], "relaxed_in": "r²SCAN+U+rVV10 (U = 1.7 eV on Mn)", "starting_structure": "a calculated one from the Alexandria database"}, "values": {"sites": {"Cs": {"Vzz_1e21_V_per_m2": 2.97, "asymmetry": 0.0, "isotope": "133Cs", "quadrupole_coupling_size_MHz": 0.246, "highest_NQR_line_MHz": 0.053}, "Ca": {"Vzz_1e21_V_per_m2": -0.93, "asymmetry": 0.0, "isotope": "43Ca", "quadrupole_coupling_size_MHz": 0.917, "highest_NQR_line_MHz": 0.196}, "Mn": {"Vzz_1e21_V_per_m2": -0.084, "asymmetry": 0.0, "isotope": "55Mn", "quadrupole_coupling_size_MHz": 0.673, "highest_NQR_line_MHz": 0.202}, "Br": {"Vzz_1e21_V_per_m2": 9.44, "asymmetry": 0.73, "Vzz_axis": "towards a neighbouring Mn", "isotope": "79Br", "quadrupole_coupling_size_MHz": 70.4, "highest_NQR_line_MHz": 38.2}}}, "ground_state": {"method": "r²SCAN+U+rVV10", "program": "dft", "energy_above_hull_meV_per_atom": 16, "magnetic_order": "antiferromagnetic"}, "notes_on_the_results": {"notes": ["By Löwdin's projections, Br's p orbital along the axis of Vzz holds 1.81 electrons, and the two across it 1.84 each on average. These counts move charge from anions to cations, so they compare only between sites with like neighbours, and to about 0.03 electron. In our tests an imbalance of under 0.2 electron followed the gradient poorly."]}, "run_times": {"this_property": ["r²SCAN+U+rVV10 single point with electric field gradients (20 atoms, 72 k-points, spin-polarised): 42 s on 16 vCPUs (Intel Xeon).", "r²SCAN+U+rVV10 single point (20 atoms, 72 k-points, spin-polarised): 59 s on 16 vCPUs (Intel Xeon).", "Together these used 27 vCPU-minutes."]}}